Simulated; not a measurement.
{"series": "The resistivity of foreign atoms on the Al site 4j of Al2Ti", "what_changes": "the foreign element", "about": "These values are gathered from the members' own records, and the series may have further members that aren't given here. A pair of members is compared in the methods that have both. The methods disagree on it if two put it in opposite orders, each by more than any stated margin, and it's otherwise too close to tell if one is within that margin. Signs are counted likewise. A percentage is null where the mean size is within the margin. Agreement between methods doesn't show that they're right.", "quantities": [{"quantity": "the added resistivity in the dilute limit, in µΩ·cm per at.%, as a mean over directions", "methods_and_checks": ["The cold residual resistivity of a lone relaxed defect, by plane-wave PAW DFT, with no spin–orbit coupling. This method passed its lab check on elemental metals. The main method differed from the measured residual resistivities of 67 solutes and vacancies, in 12 elemental metals, by 30% on average, where our limit for passing is 35%. The 6 vacancies were off by a factor of 1.6 on average (5 too high), and the 12 solutes in cobalt by a factor of 1.6 on average (11 too low). The worst was a magnetic solute, too low by a factor of 4.9 in r²SCAN, but within a quarter in three other functionals. The main method differed from 6 less certain values, among them Ru's only two, by a factor of 2.3 on average. We found no measurement for Rh, Ir or a compound."], "members": [{"member": "C bound to a vacancy on the Al site 4j", "r²SCAN": 32.1, "PBEsol": 30.6, "RPBE": 31.9, "LAK": 32.6}, {"member": "N bound to a vacancy on the Al site 4j", "r²SCAN": 33.8, "PBEsol": 33.2, "RPBE": 34.4, "LAK": 33.9}, {"member": "O bound to a vacancy on the Al site 4j", "r²SCAN": 38.8, "PBEsol": 38.8, "RPBE": 40.3, "LAK": 39.2}, {"member": "Cl bound to a vacancy on the Al site 4j", "note": "In r²SCAN it's only metastable, since the same atoms are 0.05 eV lower as a pair: Cl at a vacancy of Ti, near Ti on the Al site 4j.", "r²SCAN": 41.9, "PBEsol": 41.6, "RPBE": 42.0, "LAK": 42.3}], "agreement": {"margin": 0.1, "all methods": {"on_each_member's_sign": {"agree": 4, "disagree": 0}, "on_each_pair's_order": {"agree": 6, "disagree": 0}}, "PBEsol against r²SCAN": {"on_each_member's_sign": {"agree": 4, "disagree": 0}, "on_each_pair's_order": {"agree": 6, "disagree": 0}, "mean_difference": -0.6, "mean_absolute_difference_as_percent_of_the_mean_size": 1.6, "mean_absolute_difference_in_changes_between_members_as_percent_of_their_mean_size": 14.0}, "RPBE against r²SCAN": {"on_each_member's_sign": {"agree": 4, "disagree": 0}, "on_each_pair's_order": {"agree": 6, "disagree": 0}, "mean_difference": 0.5, "mean_absolute_difference_as_percent_of_the_mean_size": 1.6, "mean_absolute_difference_in_changes_between_members_as_percent_of_their_mean_size": 16.3}, "LAK against r²SCAN": {"on_each_member's_sign": {"agree": 4, "disagree": 0}, "on_each_pair's_order": {"agree": 6, "disagree": 0}, "mean_difference": 0.35, "mean_absolute_difference_as_percent_of_the_mean_size": 1.0, "mean_absolute_difference_in_changes_between_members_as_percent_of_their_mean_size": 3.5}}}]}